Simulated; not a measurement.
{"formula": "ZrMo3Fe8", "space_group": "P3m1", "property": "relaxed structure and formation energy", "method": {"name": "r²SCAN", "program": "dft", "known_error": "On magnetic metals in our tests, it missed measured formation enthalpies by 0.08 eV per atom and volumes by 2% on average. Its competing phases and elements may have used any of our builds. Put on one zero, their energies agreed within 0.13 meV per atom in nine of ten, but about one magnetic run in fifty ended in another state."}, "notes": ["A learned potential took the relaxation's first steps, and DFT finished it. No distortion of lower symmetry was looked for, except any that an order of spins or orbitals brings, so the crystal may be unstable against one.", "The hull is built from a list of measured and predicted phases of these elements, in the same method. Most of those were relaxed by a learned potential and then loosely by DFT, which in a few left the potential's cell as it was.", "In our tests the cohesive energies of 22 transition metals missed by 0.4 eV per atom on average, and a compound carries its elements' errors in proportion.", "The states at the Fermi level are averaged over about 0.1 eV.", "A label such as Mo1 counts that element's sites, in the structure's order.", "The formation energy is relative to ω-Zr (lower in r²SCAN than its usual form), bcc Mo and ferromagnetic bcc Fe.", "Our list of phases has no other structure of this formula, so none was compared.", "r²SCAN puts the magnetic metals Cr, Fe and Co too low in energy beside many of their compounds, so one that has been made can seem unstable, most of all where that element is among its competing phases. In our tests, the formation energies of CoSb, Co₂P, Zr₂Co, HfCo₂, FeGe, FeSi and Cr₃Si lay about 0.1 to 0.2 eV per atom above measured ones, but those of Pt's alloys with Cr or Fe (CrPt₃, FePt, FePt₃ and Fe₃Pt) lay about as far below.", "r²SCAN can give a metal moments that are too large, or that the real one lacks, and can choose the wrong order."], "values": {"formation_energy_eV_per_atom": 0.08, "energy_above_hull_meV_per_atom": 136, "cohesive_energy_eV_per_atom": 4.91, "band_gap_eV": 0.0, "states_at_fermi_level_per_eV_per_atom": 0.63, "unenhanced_sommerfeld_coefficient_mJ_per_K2_per_mol_of_atoms": 1.49, "density_g_per_cm3": 8.44, "volume_Å3_per_atom": 13.54, "magnetic_order": "ferromagnetic", "kind_of_order_is_decided_in_this_method": true, "net_moment_μB_per_formula_unit": 20.67, "dimensions_of_bonding": 3, "is_polar": true, "nearest_neighbours_Å": {"Fe–Fe": 2.4, "Mo–Fe": 2.72, "Zr–Fe": 2.85}, "neighbours": {"Zr": "12 Fe (3 at 2.85, 3 at 2.86 and 6 at 2.87 Å) and 4 Mo (3 at 3.00 and 1 at 3.10 Å)", "Mo1": "12 Fe (3 at 2.72, 3 at 2.83 and 6 at 2.89 Å), 3 Mo at 2.94 Å and 1 Zr at 3.10 Å", "Mo2": "12 Fe (3 at 2.79 and 9 at 2.85 Å) and 4 Mo (1 at 2.92 and 3 at 2.94 Å)", "Mo3": "12 Fe (6 at 2.83, 3 at 2.86 and 3 at 2.93 Å), 1 Mo at 2.92 Å and 3 Zr at 3.00 Å", "Fe1": "6 Fe (3 at 2.41 and 3 at 2.42 Å) and 6 Mo (3 at 2.83 and 3 at 2.85 Å) [icosahedron]", "Fe2": "6 Fe (3 at 2.45 and 3 at 2.48 Å), 3 Zr at 2.85 Å and 3 Mo at 2.86 Å [icosahedron]", "Fe3": "6 Fe at 2.40 to 2.48 Å, 4 Mo (1 at 2.79, 2 at 2.89 and 1 at 2.93 Å) and 2 Zr at 2.87 Å [icosahedron]", "Fe4": "6 Fe at 2.41 to 2.46 Å, 5 Mo (1 at 2.72, 2 at 2.83 and 2 at 2.85 Å) and 1 Zr at 2.86 Å [icosahedron]"}, "lowest_mixture_of_other_formulas": [{"formula": "ZrFe5", "space_group": "F-43m", "share_of_atoms": 0.5, "formation_energy_eV_per_atom": -0.113, "structure_is_by_analogy": true}, {"formula": "Fe", "share_of_atoms": 0.25}, {"formula": "Mo", "share_of_atoms": 0.25}], "energy_above_that_mixture_meV_per_atom": 136}, "structure": {"cell": {"a": 4.863, "c": 7.936}, "sites": [["Zr", "1a", 0, 0, 0], ["Mo", "1a", 0, 0, 0.3901], ["Mo", "1b", "1/3", "2/3", 0.4982], ["Mo", "1b", "1/3", "2/3", 0.8667], ["Fe", "1c", "2/3", "1/3", 0.4378], ["Fe", "1c", "2/3", "1/3", 0.9363], ["Fe", "3d", 0.4976, 0.5024, 0.1924], ["Fe", "3d", 0.8351, 0.1649, 0.6848]], "relaxed_in": "r²SCAN", "before_relaxation": {"source": "a calculated one from the Alexandria database", "space_group": "P3m1", "cell": {"a": 4.747, "c": 7.863}, "sites": [["Zr", "1a", 0, 0, 0], ["Mo", "1a", 0, 0, 0.381], ["Mo", "1b", "1/3", "2/3", 0.4936], ["Mo", "1b", "1/3", "2/3", 0.8455], ["Fe", "1c", "2/3", "1/3", 0.4359], ["Fe", "1c", "2/3", "1/3", 0.9343], ["Fe", "3d", 0.4968, 0.5032, 0.1882], ["Fe", "3d", 0.8352, 0.1648, 0.6823]]}}, "run_times": {"relaxation_and_ground_state": ["The learned potential PET-OMat, first guess at the structure, which DFT may not use (12 atoms): 11 s on 4 vCPUs (AMD EPYC).", "r²SCAN single point, 12 runs (12 atoms): from 15 s (75 k-points, spin-polarised) to 37 s (243 k-points, spin-polarised, light settings) on 4 vCPUs, summing to 5.2 min.", "r²SCAN single point, 16 runs (spin-polarised): from 16 s (24 atoms, 144 k-points, light settings) to 88 s (24 atoms, 400 k-points) on 16 vCPUs, summing to 8.8 min.", "r²SCAN relaxation, 5 runs (spin-polarised): from 22 s (12 atoms, 288 k-points, 6 steps) to 58 s (24 atoms, 128 k-points, 6 steps) on 16 vCPUs (AMD EPYC), summing to 2.9 min.", "r²SCAN single point with band energies (12 atoms, 800 k-points, bands at 190 k-points, spin-polarised): 56 s on 16 vCPUs (AMD EPYC).", "Together these used 3.7 vCPU-hours."]}}